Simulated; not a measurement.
{"formula": "Yb2CdGe2", "space_group": "P4/mbm", "property": "orbital make-up of the electronic states", "method": {"name": "r²SCAN, with Löwdin's projections of the states", "program": "our DFT code", "known_error": "In our tests on 61 crystals, our DFT code and VASP agreed within 0.05 eV on a centre and 1 point on a share nine times in ten, but another choice of orbitals often changes a share by 10 to 60% of itself, and typically moves a centre by 0.1 eV, or by 0.3 for an early metal's d and 0.7 for a metal's p."}, "notes": ["Our DFT code projects the states on free atoms' orbitals, made orthogonal by Löwdin's method, and our own script averages over energy, so counts and shares are approximate.", "A shell's centre is the mean energy of the middle 80% of its filled states, over all its element's atoms, and its marks are the means around their 10% and 90% points. Its count includes its share of the bonds, so a formally empty shell has one too.", "In our tests against measurement (in arXiv:1505.05245 and arXiv:2007.11150), r²SCAN put the d states of Zn and Cd 1.6 to 3.2 eV too high.", "Energies are from the Fermi level, and states are counted down to −12 eV, or −17 for Yb 5d, Cd 4d, Ge 4s and Ge 4p. A shell may have gaps between its marks, so its centre is a mean and needn't be a level. Weight in a distant band can pull a mark far out, and the centre too.", "Densities of states are of both spins, and are converged to about 5%, except beside narrow peaks and in dips. Those at the Fermi level are averaged over about 0.1 eV, so beside a steep edge they take in its tail.", "The rest of the states lies in shells that aren't named, such as most elements' outer s, or in no orbital, as between the atoms. Most metals' empty p shells aren't projected on, so their neighbours' counts and shares take in part of that weight.", "The d shell of Yb is wide enough to take in part of the neighbours' states, so its weight in the filled states and at the Fermi level can be too high.", "These states are calculated without spin–orbit coupling, which would split Yb 4f.", "The remaining notes are on the crystal's structure and ground state.", "r²SCAN binds trivalent Yb too weakly, by about 0.6 eV for each Yb atom beyond its usual error, and divalent YbCl₂ by 0.4, in our tests against measurement. It also puts Yb's filled 4f levels too high, which narrows the gap of a compound of divalent Yb or closes it."], "values": {"filled_shells": {"Yb 5d": {"electrons_per_atom": 2.0, "centre_eV": -3.13, "lower_mark_eV": -9.1, "upper_mark_eV": -0.4}, "Yb 4f": {"electrons_per_atom": 13.7, "centre_eV": -0.33, "lower_mark_eV": -0.4, "upper_mark_eV": -0.2}, "Cd 4d": {"electrons_per_atom": 9.9, "centre_eV": -9.05, "lower_mark_eV": -9.3, "upper_mark_eV": -8.8}, "Ge 4s": {"electrons_per_atom": 1.3, "centre_eV": -8.56, "lower_mark_eV": -10.4, "upper_mark_eV": -4.5}, "Ge 4p": {"electrons_per_atom": 3.0, "centre_eV": -2.52, "lower_mark_eV": -5.8, "upper_mark_eV": -0.8}}, "states_at_the_fermi_level_per_eV_per_atom": 0.83, "mean_states_per_eV_per_atom_in_ranges_from_the_fermi_level": {"−1.5 to 0 eV": 4.08, "−0.3 to 0 eV": null, "0 to 0.3 eV": 0.68, "0 to 1.5 eV": 0.36}, "shares_at_the_fermi_level_percent": {"Yb 4f": 52, "Yb 5d": 26, "Ge 4p": 16, "Ge 4s": 1, "the rest": 5}, "states_at_the_fermi_level_per_eV_per_atom_of_its_element": {"Yb 5d": 0.53, "Yb 4f": 1.08, "Cd 4d": 0.016, "Ge 4s": 0.014, "Ge 4p": 0.33}}, "structure": {"cell": {"a": 7.271, "c": 4.251}, "sites": [["Yb", "4g", 0.175, 0.675, 0], ["Cd", "2b", 0, 0, 0.5], ["Ge", "4h", 0.3782, 0.8782, 0.5]], "relaxed_in": "r²SCAN", "starting_structure": "a calculated one from the Materials Project"}, "ground_state": {"method": "r²SCAN", "program": "our DFT code", "energy_above_hull_meV_per_atom": 20, "magnetic_order": "none"}, "notes_on_the_results": {"notes": ["No value is given for the mean density of states from −0.3 to 0 eV, since the k-mesh may be too coarse for it.", "Within 1.5 eV of the Fermi level the density of states, per eV and atom and averaged over about 0.1 eV, is highest (22.62) at −0.35 eV. It stays above half of that from −0.42 to −0.23 eV. Within 1.5 eV of the Fermi level it is lowest (0.20) at +0.85 eV."]}, "run_times": {"this_property": ["Our DFT code, r²SCAN single point with density of states (10 atoms, 200 k-points, 1,296-point k-mesh for the density of states): 25 s on 16 vCPUs (AMD EPYC)."]}}